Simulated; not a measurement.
{"formula": "Ce4Te3S4", "space_group": "C2/m", "property": "magnetic ground state among collinear orders", "method": {"name": "r²SCAN+rVV10", "program": "dft", "known_error": "On compounds of Ce, Yb and the actinides in our tests, it told rightly whether a magnet has a net moment or is an antiferromagnet in 29 of 41, and gave moments to 30 of 43 that have no magnetic order. Its competing phases and elements may have used any of our builds. Put on one zero, their energies agreed within 0.13 meV per atom in nine of ten, but about one magnetic run in fifty ended in another state."}, "notes": ["The moments are spins alone, and a site's is that within a sphere whose radius is about 0.4 of its atom's shortest bond.", "The values with spin–orbit coupling rest on a further run, with no atom moved and the spins started along c. All the others leave it out. A small change in Ce's spin doesn't show that the coupling matters little.", "r²SCAN leaves the 4f electron of trivalent Ce at the Fermi level, which can make an insulator a metal. A partly filled 4f shell has several states in r²SCAN, and a calculation can end in one that is up to 0.1 eV per atom above the lowest.", "Beside the open 4f shell of trivalent Ce, Eu or Yb, the gap in r²SCAN+rVV10 usually opens at the 4f levels, and was 4 to 8 times too narrow in our tests on five oxides.", "The moment on Ce is the spin alone, without the orbital moment, which opposes the spin and is usually larger."], "caution": "Some of these results are doubtful; see the notes after them.", "structure": {"cell": {"a": 6.972, "b": 14.364, "c": 6.955, "beta": 101.26}, "sites": [["Ce", "8j", 0.2418, 0.3409, 0.7461], ["Te", "2a", 0, 0, 0], ["Te", "4i", 0.3704, 0, 0.6308], ["S", "4g", 0, 0.278, 0], ["S", "4h", 0, 0.216, 0.5]], "relaxed_in": "r²SCAN+rVV10", "starting_structure": "a calculated one, made by putting other elements into a structure from the Materials Project or the Crystallography Open Database and relaxing it with the learned potential PET-OMat"}, "values": {"magnetic_order": "antiferromagnetic", "kind_of_order_is_decided_in_this_method": false, "net_moment_μB_per_formula_unit": 0.0, "site_moments_μB": {"Ce": [1.0, -1.0]}, "with_spin_orbit": {"sizes_of_spin_moments_μB": {"Ce": 0.99}}, "without_it_on_the_same_k_points": {"sizes_of_spin_moments_μB": {"Ce": 1.0}}, "list_of_orders": [{"order": "spins opposed in none of the Ce–Ce pairs at 4.32 Å, none at 4.36 Å, none at 4.38 Å, none at 4.52 Å, all at 4.57 Å, none at 5.34 Å, none at 5.43 Å and all at 6.28 Å", "energy_meV_per_magnetic_atom": -0.7}, {"order": "spins opposed in half of the Ce–Ce pairs at 4.32 Å, all at 4.36 Å, none at 4.38 Å, all at 4.52 Å, none at 4.57 Å, all at 5.34 Å, all at 5.43 Å and all at 6.28 Å", "energy_meV_per_magnetic_atom": -0.6}, {"order": "the ground state's order (spins opposed in all of the Ce–Ce pairs at 4.32 Å, none at 4.36 Å, all at 4.38 Å, all at 4.52 Å, none at 4.57 Å, all at 5.34 Å, all at 5.43 Å and all at 6.28 Å)", "energy_meV_per_magnetic_atom": -0.6}, {"order": "spins opposed in all of the Ce–Ce pairs at 4.32 Å, none at 4.36 Å, none at 4.38 Å, none at 4.52 Å, all at 4.57 Å, none at 5.34 Å, all at 5.43 Å and none at 6.28 Å", "energy_meV_per_magnetic_atom": -0.5}, {"order": "parallel spins", "energy_meV_per_magnetic_atom": 0}]}, "ground_state": {"method": "r²SCAN+rVV10", "program": "dft", "energy_above_hull_meV_per_atom": 26}, "notes_on_the_results": {"notes": ["By their coarse meshes of k-points, the list's energies can be several meV off.", "The lowest orders that were compared lie within 1 meV per magnetic atom of each other, so in this method the crystal would order only below about 10 K, if at all, unless other pairs of spins couple more strongly.", "The magnetic order is undecided, since the lowest states are too close to rank with confidence. One of them has a net moment of 4.0 μB per formula unit, and the values are for another. Spins are opposed in all of the Ce–Ce pairs at 4.32 Å and in none at 4.36 Å. The spins form alternating (001) layers, 3.5 Å apart. The pairs that Te or S bridges at over 140° are Ce–S–Ce at 5.34 Å (143°) and 5.43 Å (146°), all opposed; and Ce–Te–Ce at 6.43 Å (180°), all opposed.", "This is the lowest state found from 19 collinear starts. The list's distances and energies, per Ce, are from rougher runs with fewer k-points, on the structure relaxed from parallel spins. With the full k-points, and relaxed only where that promised a gain, this state lies 0.6 meV per Ce below parallel spins. Relaxing this order promised next to no gain, so its structure is the one to which the parallel start relaxed. The order that is lowest in the list has no final run to set against this one, so the pattern of the opposed spins is in doubt. The gap depends on the order: in r²SCAN+rVV10 and on the same k-points, another state, with a net moment of 4.0 μB per formula unit, has a gap that is 0.11 eV narrower. The list leaves out further states, from −0.5 up."]}}